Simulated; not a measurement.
{"formula": "FeBO3", "space_group": "R-3c", "property": "relaxed structure and ground state", "method": {"name": "PBE", "program": "dft", "in_general": "The crystal is relaxed with density functional theory in a plane-wave PAW code, using PBE, a GGA functional, with spin. DFT starts from a learned potential's guess (PET-MAD or PET-OMat) where that lies near the starting structure, and from the starting structure too where the guess goes far. A few collinear magnetic orders are tried wherever a moment survives, and the relaxation keeps the starting symmetry unless such an order lowers it. All this is at 0 K, for perfectly ordered crystals, without zero-point energy, spin–orbit coupling, a Hubbard U or long-range dispersion forces."}, "values": {"volume_Å3_per_atom": 9.18, "density_g_per_cm3": 4.15, "formation_energy_eV_per_atom": -1.774, "band_gap_eV": 0.82, "least_direct_gap_eV": 0.82, "magnetic_order": "antiferromagnetic", "net_spin_moment_μB_per_formula_unit": 0.0, "largest_atomic_spin_moment_μB": 3.72}, "structure": {"cell": {"a": 4.658, "c": 14.647}, "sites": [["Fe", "6b", 0, 0, 0], ["B", "6a", 0, 0, 0.25], ["O", "18e", 0.2976, 0, 0.25]], "relaxed_in": "PBE", "starting_structure": "a measured one from the Crystallography Open Database", "before_relaxation": {"space_group": "R-3c", "cell": {"a": 4.626, "c": 14.493}, "sites": [["Fe", "6b", 0, 0, 0], ["B", "6a", 0, 0, 0.25], ["O", "18e", 0.2981, 0, 0.25]]}}, "measured": ["Measured at an unlisted temperature: a = 4.626 Å and c = 14.493 Å (Diehl, Solid State Communications, 1975; COD 1511131). The relaxed volume is 2.5% larger. In the measured cell, the relaxed fractional coordinates put every atom within 0.01 Å of its measured place."], "notes_on_the_results": {"notes": ["Relaxed FeBO₃: space group R-3c, 10 atoms in the primitive cell, 9.18 Å³ per atom, 4.15 g/cm³", "Neighbours: Fe has 6 O at 2.05 Å [FeO₆ octahedron]. B has 3 O at 1.39 Å. O has 1 B at 1.39 Å and 2 Fe at 2.05 Å. The shortest Fe–Fe distance is 3.63 Å.", "Formation energy: −1.774 eV per atom, from ferromagnetic bcc Fe (space group Im-3m), α-rhombohedral B (space group R-3m) and O₂ molecules.", "Magnetism: antiferromagnetic, with no net moment. Spins are opposed in all of the Fe–Fe pairs at 3.63 Å and in none at 4.66 Å. The spins form alternating (001) layers, 2.4 Å apart. The moments within atomic spheres, whose radii are about 0.4 of each atom's shortest bond and so grow with it, are Fe ±3.72 μB.", "This is the lowest state found from seven collinear starts. On the structure relaxed from parallel spins, rougher runs with fewer k-points give the states these energies in meV per Fe, by the share of Fe–Fe pairs that are opposed: this order (all at 3.65 Å and none at 4.69 Å), −248; 2/3 at 3.65 Å and 2/3 at 4.69 Å, −176; half at 3.65 Å and 2/3 at 4.69 Å, −157; half at 3.65 Å and none at 4.69 Å, −143; parallel, 0. With each relaxed and with the full k-points, this state lies 258 meV per Fe below parallel spins. The list leaves out further states, from −121 up. In the list, the state at 0 is a metal.", "Band gap (PBE): 0.82 eV, direct, at the zone-boundary point k = (0.5, 0, 0.5). Here k is in the reciprocal axes of the conventional cell."]}, "run_times": {"this_calculation": ["PBE single point, 10 runs: from 4 s (10 atoms, 200 k-points, light settings) to 57 s (10 atoms, 11×11×11 k-mesh, spin-polarised) on 4 vCPUs, summing to 2.8 min.", "PBE relaxation, 2 runs (10 atoms, spin-polarised, 6 steps): 4 s (200 k-points) and 8 s (448 k-points) on 16 vCPUs (AMD EPYC).", "PBE single point with band energies (10 atoms, 448 k-points, bands at 271 k-points, spin-polarised): 11 s on 16 vCPUs (Intel Xeon).", "PBE single point with band energies (10 atoms, 448 k-points, bands at 9 k-points, spin-polarised): 9 s on 4 vCPUs (Intel Xeon).", "Together these used 18 vCPU-minutes."]}}